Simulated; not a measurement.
{"formula": "Cu4O3", "space_group": "I4_1/amd", "property": "relaxed structure and formation energy", "method": {"name": "r²SCAN", "program": "dft", "known_error": "On oxides and halides in our tests, it missed measured formation enthalpies by 0.07 eV per atom and volumes by 1% on average. Its competing phases and elements may have used one too. Put on one zero, their energies agreed within 0.13 meV per atom in nine of ten, but about one magnetic run in fifty ended in another state."}, "notes": ["A learned potential took the relaxation's first steps, and DFT finished it. No distortion of lower symmetry was looked for, except any that an order of spins or orbitals brings, so the crystal may be unstable against one.", "The hull is built from a list of measured and predicted phases of these elements, in the same method. Most of those were relaxed by a learned potential and then loosely by DFT, which in a few left the potential's cell as it was.", "In our tests the cohesive energies of 22 transition metals missed by 0.4 eV per atom on average, and a compound carries its elements' errors in proportion.", "A label such as Cu1 counts that element's sites, in the structure's order.", "The formation energy is relative to fcc Cu and O₂ molecules.", "r²SCAN binds monovalent Cu in oxides too weakly against divalent Cu and the metal, by about 0.1 eV for each Cu atom in our test against measurement. So it makes Cu₂O unstable against CuO and Cu, though the real one is stable.", "Its gap is called direct or indirect in the zone of the magnetic cell, which is twice as large as the crystal's primitive cell and folds its bands.", "r²SCAN can choose the wrong magnetic order, or give one to a crystal that really has none."], "caution": "Some of these results are doubtful; see the notes after them.", "structure": {"origin_choice": 2, "cell": {"a": 5.799, "c": 9.846}, "sites": [["Cu", "8c", 0, 0, 0], ["Cu", "8d", 0, 0, 0.5], ["O", "4a", 0, 0.75, 0.125], ["O", "8e", 0, 0.25, 0.1366]], "relaxed_in": "r²SCAN", "before_relaxation": {"source": "a measured one from the Crystallography Open Database", "space_group": "I4_1/amd", "origin_choice": 2, "cell": {"a": 5.837, "c": 9.932}, "sites": [["Cu", "8c", 0, 0, 0], ["Cu", "8d", 0, 0, 0.5], ["O", "4a", 0, 0.75, 0.125], ["O", "8e", 0, 0.25, 0.1327]]}}, "values": {"formation_energy_eV_per_atom": -0.647, "energy_above_hull_meV_per_atom": 13, "cohesive_energy_eV_per_atom": 4.09, "band_gap_eV": 0.6, "gap_is_direct": false, "least_direct_gap_eV": 0.72, "density_g_per_cm3": 6.06, "volume_Å3_per_atom": 11.83, "magnetic_order": "antiferromagnetic", "kind_of_order_is_decided_in_this_method": true, "net_moment_μB_per_formula_unit": 0.0, "dimensions_of_bonding": 3, "is_polar": false, "nearest_neighbours_Å": {"Cu–O": 1.83}, "neighbours": {"Cu1": "4 O (2 at 1.90 and 2 at 1.98 Å) and 4 Cu at 2.90 Å [CuO₄ square, angles 83 to 97°]", "Cu2": "2 O at 1.83 Å (180° apart) and 4 Cu at 2.90 Å", "O1": "4 Cu at 1.90 Å", "O2": "4 Cu (2 at 1.83 and 2 at 1.98 Å)"}, "lowest_mixture_of_other_formulas": [{"formula": "CuO", "space_group": "C2/c", "share_of_atoms": 0.857, "formation_energy_eV_per_atom": -0.771, "structure_is_from": "the Materials Project"}, {"formula": "Cu", "share_of_atoms": 0.143}], "energy_above_that_mixture_meV_per_atom": 13}, "measured": ["Measured at an unlisted temperature: a = 5.837 Å and c = 9.932 Å (O’Keeffe and Bovin, American Mineralogist 63, 180, 1978; COD 9000603). The relaxed volume is 2.1% smaller. In the measured cell, the relaxed fractional coordinates put every atom within 0.04 Å of its measured place.", "The measured optical gap is 1.37 eV, the onset of strong absorption, above a weaker tail, at room temperature, by optical absorption, on a film, taken here to be of the form with space group I4_1/amd (Wang et al., Physical Review B, 2016).", "The measured magnetic order is antiferromagnetic, noncollinear, with k = (1/2, 1/2, 1/2), at low temperature (quoted by Inosov, arXiv:1806.10967, 2018).", "The measured ordered moment of its Cu atoms is 0.46 μB, on Cu²⁺, the only magnetic site, by neutron diffraction, on a natural single crystal (quoted by Ritter, Experimental Report INTER-421, 2018).", "The measured Néel temperature is about 40 K (quoted by Inosov, arXiv:1806.10967, 2018).", "A real order can be non-collinear, or repeat over a longer distance than any of the few arrangements that are calculated.", "An ordered moment that is measured by neutrons includes the orbital part, and in an antiferromagnet is lowered by zero-point fluctuations of the spins, while a calculated one is the spin within a sphere.", "Measured on Cu4O3 (I41/amd): band gap 1.5 eV (film, optical absorption).", "Measured on Cu4O3 (I41/amd): band gap 1.34 eV (film, UV-visible transmission).", "Measured: density 6.04 g/cm³ (paramelaconite, tetragonal).", "Measured on Cu4O3 (paramelaconite, I41/amd): smallest direct gap 1.37 eV (film, 300 K, UV-Vis-NIR transmission and reflectance).", "Measured: volume 12.09 Å³/atom (diffraction)."], "notes_on_the_results": {"notes": ["Through its 4 O, Cu1 shares edges with 2 Cu, and corners with 8 Cu (Cu–O–Cu 115°). Through its 2 O, Cu2 shares corners with 6 Cu (Cu–O–Cu 105 to 115°).", "Learned potentials relaxed some other structures of this formula and put them higher, and DFT didn't calculate them. The nearest is in space group P4/mmm, and is estimated to lie about 100 meV per atom higher.", "The relaxed crystal is itself among the listed phases, one from the Materials Project, and the Materials Project or the COD lists a sample in its space group.", "In its magnetic order, a distortion strains the crystal by up to 0.4% and shifts atoms by up to 0.02 Å, which is averaged out in the structure that is given.", "Without a U, the gap in r²SCAN of a compound with moments on an open d shell can be several times too narrow."]}, "run_times": {"relaxation_and_ground_state": ["r²SCAN single point, 3 runs (14 atoms): from 10 s (256 k-points, light settings) to 16 s (256 k-points, spin-polarised, light settings) on 4 vCPUs (AMD EPYC), summing to 38 s.", "r²SCAN single point, 10 runs (spin-polarised): from 10 s (14 atoms, 256 k-points, light settings) to 36 s (28 atoms, 128 k-points, light settings) on 16 vCPUs, summing to 3.5 min.", "r²SCAN relaxation, 2 runs (spin-polarised): 11 s (14 atoms, 245 k-points, 6 steps) and 20 s (28 atoms, 60 k-points, 4 steps) on 16 vCPUs (AMD EPYC).", "r²SCAN single point with band energies, 3 runs (28 atoms, 128 k-points, spin-polarised): from 34 s (bands at 7 k-points) to 93 s (bands at 102 k-points) on 16 vCPUs, summing to 2.7 min.", "Together these used 1.8 vCPU-hours."]}}